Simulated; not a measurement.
{"fragment": "HiPr-amd", "formula": "C8H18N2", "abbreviations": {"HiPr-amd": "N,N'-diisopropylacetamidine, C8H18N2"}, "face": "NiSi(010)", "about": "Part of a network of reactions for the thermal atomic layer deposition of NiSi on itself. The slab was cut from the crystal at rev-vdW-DF2's lattice (a = 5.156, b = 3.364, c = 5.600 Å), and is 6.7 Å thick, with its lowest 40% of atoms held and Ni and Si outermost. In rev-vdW-DF2 its surface energy is 16% above that of the lowest face that was tried, (111), at chemical potentials midway between those of the film's equilibria with its two neighbouring solids. In rev-vdW-DF2's tests of this slab with Cl, CO and an adatom, a finer k-mesh than the energies' moved an energy of adsorption by up to 0.01 eV (0.9%), a wider cell (where the site was the same) by 0.05 eV (3.9%), and more held layers by 0.03 eV (2.3%), where the percentages are of those energies' mean size. Large adsorbates in the wide cell also shift the top atoms sideways, by up to 0.5 Å, which those tests don't cover. ", "method": "Plane-wave PAW DFT. rev-vdW-DF2 made the structures and vibrations, from starts that learned potentials proposed, and r²SCAN+rVV10, optB88-vdW and RPBE are single points on those structures. optB88-vdW is close kin to rev-vdW-DF2, so their agreement shows little, and RPBE has no dispersion, so it binds large fragments too weakly. A star marks what is adsorbed. Each fragment is alone in its cell on a clean face, where a film that grows is crowded and rough. Energies are electronic, with no zero-point energy unless they say so. The slab is Ni60Si60, with its lowest 48 atoms held, in a cell of 1.73 nm² by 25 Å, with a dipole correction. Its k-mesh is 2×2 shifted for structures and 3×3 shifted for energies, which are extrapolated from a Gaussian smearing of 0.2 eV. Each energy had a search for lower electronic states. rev-vdW-DF2's also tested for a magnet, and the other methods have spin only where it found one. Free molecules and solids were relaxed in rev-vdW-DF2 too, in cells and meshes of their own, and each method has one cutoff for them and the slab. Atoms count as bonded within 1.22 times the sum of their covalent radii plus 0.1 Å, and hollows of different stacking aren't told apart. Wavenumbers are with the slab held still, so by the reduced mass the stretch of a bond to one of its atoms is too low, by up to about half where that atom is much the lighter.", "search": "The learned potential PET-MAD relaxed 112 starts, which were made by docking it at random sites. It then tried 96 changes to the lowest. Another learned potential relaxed 144 more starts. DFT relaxed 4 of the proposed structures.", "known_errors": ["Against 9 binding energies of H, O and small molecules on Ru, Rh and Ir, derived from measurements, the mean absolute error was 0.33 eV (29% of the mean size) in rev-vdW-DF2, 0.49 (43%) in r²SCAN+rVV10, 0.33 (29%) in optB88-vdW and 0.29 (25%) in RPBE. In rev-vdW-DF2, all of them were too strong. RPBE's error is mostly that of NH₃ and two alkanes, which it binds too weakly or not at all. In rev-vdW-DF2, 7 differences between them of over 0.2 eV (0.61 on average) were 25% off, and 100% had the right sign. So rev-vdW-DF2 missed our pass mark (0.2 eV and 25%, with differences under 50% off and 85% right in sign). Trends between faces are barely tested. No measured case had a halogen, a precursor or a large ligand, or was on Mo or a compound.", "A random 75 early fragments were searched again, about three times as hard and from another seed. In rev-vdW-DF2 that found a state over 0.1 eV lower (3% of a mean formation energy) in 6 of them, by at most 0.8 eV. The larger ones among them had had about 50 to 65 starts on PET-MAD, where later ones have 112."], "first_starts_that_became_something_else_on_PET-MAD": {"CH3CH(CH3)NCCH3* + CH3CH(CH3)NH*": 2}, "adsorption_energy_eV": {"reaction": "HiPr-amd(g) → HiPr-amd*", "rev-vdW-DF2": -2.32, "r²SCAN+rVV10": -2.7, "optB88-vdW": -2.42, "RPBE": -0.34, "range": "2.36 eV, 121% of their mean size (0.38 eV without RPBE)", "signs": "agree"}, "formation_energy_eV": {"reaction": "8 CH4(g) + 2 NH3(g) → HiPr-amd* + 10 H2(g)", "rev-vdW-DF2": 4.37, "r²SCAN+rVV10": 4.9, "optB88-vdW": 4.21, "RPBE": 7.91, "range": "3.70 eV, 69% of their mean size (0.69 eV without RPBE)", "signs": "agree"}, "desorption": {"about": "Whole, by detailed balance with an ideal gas, assuming that every collision sticks with no barrier, on 15 sites a nm². It may react sooner. The adsorbate's atoms vibrate harmonically on a rigid slab, with imaginary modes and those under 50 cm⁻¹ raised to that, which understates the entropy of what is loosely bound.", "°C": [200, 300, 400], "rev-vdW-DF2_zero_point_change_on_adsorbing_eV": 0.03, "free_energy_of_adsorption_at_10_Pa_eV": {"rev-vdW-DF2": [-0.69, -0.35, -0.02], "r²SCAN+rVV10": [-1.07, -0.73, -0.4], "optB88-vdW": [-0.79, -0.45, -0.11]}, "log10_rate_constant_per_s": {"rev-vdW-DF2": [-3.5, 0.7, 3.6], "r²SCAN+rVV10": [-7.6, -2.7, 0.8], "optB88-vdW": [-4.5, -0.2, 2.9], "range": [4.1, 3.4, 2.8]}, "unbound_at_this_structure_or_too_weakly_bound_for_a_rate_in": ["RPBE"]}, "in_rev-vdW-DF2": {"bonded": "C to 1 Si; N to 1 Si; N to 1 Ni", "bonds_to_the_slab_Å": {"C5–Si(s)": [1.97], "N6–Si(s)": [1.76], "N17–Ni(s)": [2.07]}, "own_bonds_Å": {"C1–C5": 1.52, "C5–N6": 1.45, "N6–C7": 1.49, "C7–C9": 1.53, "C7–C13": 1.53, "C5–N17": 1.56, "N17–C19": 1.5, "C19–C21": 1.53, "C19–C25": 1.52}, "bader_charge_e": -1.25, "bader_charges_e": {"C1": 0.01, "C5": 0.01, "N6": -1.4, "C7": 0.34, "C9": 0.01, "C13": 0.02, "N17": -0.92, "C19": 0.32, "C21": 0.02, "C25": 0.01}, "work_function_eV": {"clean": 5.02, "with_it": 4.14}, "d_band_centre_of_the_bonded_atoms_when_clean_eV": -1.77, "largest_move_of_a_slab_atom_Å": 0.4, "wavenumbers_cm-1": "56 66 91 100 108 120 148 183 201 220 228 234 248 266 274 292 302 341 381 394 424 448 487 541 555 671 709 823 847 885 892 901 914 924 932 946 971 1040 1066 1082 1104 1107 1121 1151 1158 1169 1288 1291 1310 1330 1339 1347 1358 1360 1365 1382 1402 1415 1422 1426 1429 1435 1439 1443 1444 1450 2837 2907 2915 2923 2926 2931 2937 2956 2981 2993 2995 2996 3000 3002 3014 3018 3024 3324", "poses_and_their_eV_above_it_on_the_structures_mesh": [["C to 1 Si; N to 1 Si; N to 1 Ni", 0.0], ["C to 1 Si; N to 1 Si; N to 1 Ni", 0.06], ["C to 1 Si; N to 1 Si; N to 1 Ni", 0.19]], "structure_Å": "C1 0.00 0.00 2.81; H2 -0.11 -0.41 3.83; H3 -0.15 1.09 2.87; H4 1.04 -0.17 2.49; C5 -0.92 -0.62 1.77; N6 -0.78 -2.06 1.64; C7 -0.71 -2.86 2.90; H8 -1.06 -2.19 3.71; C9 -1.66 -4.06 2.89; H10 -2.69 -3.77 2.66; H11 -1.64 -4.56 3.87; H12 -1.35 -4.81 2.14; C13 0.72 -3.30 3.22; H14 1.08 -4.00 2.44; H15 0.77 -3.81 4.19; H16 1.41 -2.44 3.23; N17 -2.45 -0.35 2.00; H18 -2.85 -1.29 2.06; C19 -2.89 0.38 3.23; H20 -2.19 0.12 4.04; C21 -4.28 -0.12 3.62; H22 -5.01 0.09 2.83; H23 -4.27 -1.21 3.81; H24 -4.61 0.38 4.54; C25 -2.88 1.90 3.05; H26 -3.05 2.39 4.02; H27 -3.68 2.21 2.36; H28 -1.93 2.27 2.64; Si(s) -0.81 0.30 0.03; Si(s) -0.78 -2.88 0.07; Ni(s) -3.14 0.25 0.15"}, "run_times": ["a search for a fragment's poses with the learned potential PET-MAD (148 atoms): 1,282 s on 16 vCPUs (Intel Xeon).", "relaxations with a learned potential, and not DFT (148 atoms): 47 s on one shared H100.", "rev-vdW-DF2 relaxation of a slab, 5 runs (120 to 148 atoms): 128 to 1,569 s each on 16 vCPUs (AMD EPYC, Intel Xeon).", "rev-vdW-DF2 single point on a slab, with a search for lower electronic states, 2 runs (120 atoms): 95 to 746 s each on 16 vCPUs (Intel Xeon).", "r²SCAN+rVV10 single point on a slab, with a search for lower electronic states, 2 runs (120 to 148 atoms): 472 to 908 s each on 16 vCPUs (Intel Xeon).", "optB88-vdW single point on a slab, with a search for lower electronic states, 2 runs (120 to 148 atoms): 124 to 295 s each on 16 vCPUs (AMD EPYC, Intel Xeon).", "RPBE single point on a slab, with a search for lower electronic states, 2 runs (120 to 148 atoms): 119 to 151 s each on 16 vCPUs (Intel Xeon).", "a run of the DFT code that needed more memory (148 atoms): 749 s on 16 vCPUs (Intel Xeon).", "rev-vdW-DF2 single point on a slab, with a search for lower electronic states (148 atoms): 400 s on 32 vCPUs (AMD EPYC).", "rev-vdW-DF2 force constants of an adsorbate by finite differences in the DFT code, 5 runs (148 atoms): 1,108 to 3,354 s each on 16 vCPUs (AMD EPYC, Intel Xeon)."]}